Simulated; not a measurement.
{"formula": "CuPt4Se8", "space_group": "F-43m", "property": "optical response and colour of a metal", "method": {"name": "r²SCAN", "program": "dft", "known_error": "In our tests on 21 metals, its reflectance near 633 nm missed the measured one by 4 percentage points in the median, but by 19 to 28 in copper, TiN and AuAl₂, and in an earlier test by 38 in VN."}, "notes": ["The spectrum is that of independent particles, without local fields or spin–orbit coupling. The free electrons' damping isn't calculated, but taken as 0.1 eV. The transitions between bands are smeared by 0.1 eV, and their lifetimes, which would smooth peaks and dips, are left out.", "A reflectance is a flat surface's at normal incidence, and the colour is that of its mirror reflection in daylight. They and ε are means over polarisations. The film is free-standing and has that mean ε, and the sunlight is AM1.5G. The sphere is far smaller than the wavelength, and a value for a range is a mean over photon energy.", "The lowest plasmon is taken as the first energy at which ε₁ rises through zero with an ε₂ under 2, or under 5 if that zero is sharp. The strongest peak of energy loss can lie far higher."], "structure": {"cell": {"a": 10.453}, "sites": [["Cu", "4a", 0, 0, 0], ["Pt", "16e", 0.3772, 0.3772, 0.3772], ["Se", "16e", 0.1341, 0.1341, 0.1341], ["Se", "16e", 0.6161, 0.6161, 0.6161]], "relaxed_in": "r²SCAN", "starting_structure": "a guess, made by putting other elements into a known structure and scaling its cell"}, "values": {"unscreened_plasma_energy_of_free_electrons_eV": 2.68, "lowest_plasmon_eV": 0.7, "interband_onset_eV": null, "width_of_clear_window_above_plasmon_eV": 0.08, "reflectance_percent": {"450 nm": 49, "550 nm": 46, "633 nm": 42, "650 nm": 42}, "permittivity_at_633_nm": {"ε1": 11, "ε2": 13}, "interband_ε2": {"0.5 eV": 4.8, "0.75 eV": 0.69, "1 eV": 4.4, "1.25 eV": 7.4, "1.5 eV": 12, "2 eV": 13, "3 eV": 12, "5 eV": 5.3}, "colour_CIELAB": {"L*": 73, "a*": -2, "b*": -4, "C*": 5}, "sunlight_absorbed_by_an_opaque_piece_percent": 58, "daylight_through_a_10_nm_film_percent": 26, "absorption_of_a_small_sphere_in_water_um2_per_um3": {"400 to 700 nm": 13, "700 to 1350 nm": 3.2}, "mean_interband_ε2_from_800_to_2500_nm": 5.5}, "ground_state": {"method": "r²SCAN", "program": "dft", "energy_above_hull_meV_per_atom": 22, "magnetic_order": "none"}, "notes_on_the_results": {"notes": ["With the transitions between bands, the lowest plasmon lies at 0.70 eV, where the mean ε₁ rises through zero and ε₂, with the free electrons' part, is 2.7. With such a loss a zero counts only if its width is under a fifth of its energy, and this one's width is 0.07 eV, which depends on the assumed damping.", "Up to 8 eV, the mean ε₂ of the transitions between bands has local peaks of 20 at 2.5 eV and 8.3 at 6.7 eV. It is already over 1 at 0.3 eV, the lowest energy that is looked at, so no onset is given. It stays under 1 from the plasmon up to 0.78 eV, which is a clear window of 0.08 eV, less than the transitions are smeared by.", "Between 0.5 and 5 eV, a small sphere of it in water absorbs with its most prominent peak at 0.66 eV, where its cross-section for each volume is 20 μm² per μm³ and ε is −2.9 + 3.4i. By 5 eV that cross-section has risen further, to 41. The sphere's plasmon needs ε₁ near −3.5 and a small ε₂.", "The remaining notes are on the crystal's structure and ground state.", "The ground state's Fermi level lies about 0.6 eV above a gap of about 0.3 eV, with 1 electron between them for every 13 atoms."]}, "run_times": {"this_property": ["r²SCAN single point with independent-particle optics (13 atoms, 6×6×6 k-mesh, 214 bands, k·p interpolation between the k-points): 1.7 min on 4 vCPUs (Intel Xeon)."]}}